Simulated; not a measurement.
{"formula": "Ti5MoAl2", "space_group": "I4/mmm", "property": "Bader charges", "method": {"name": "r²SCAN, with Bader's analysis of the density", "program": "our DFT code", "known_error": "In our tests on over 100 crystals, our DFT code's and VASP's mean charges of an element differed by 0.01 e in the median, and by about 0.3 e at most, in perchlorates, where our DFT code's match a calculation with all the electrons."}, "notes": ["Sites are numbered by element in the order of the structure's list, and are given only where an element's atoms differ by 0.05 e or more.", "A Bader charge is not an oxidation state: in a salt it's usually smaller, and in an alloy it also counts how the atoms share the space.", "Our own script averages the atoms' charges, and gives any maximum of the density on a bond between two like atoms of a non-metal or metalloid to those atoms.", "Electrons between the atoms, as in an electride, count as an atom's unless the density has a maximum there.", "The remaining notes are on the crystal's structure and ground state.", "r²SCAN can give a metal moments that are too large, or that the real one lacks, and can choose the wrong order."], "structure": {"cell": {"a": 4.624, "c": 12.293}, "sites": [["Ti", "2a", 0, 0, 0], ["Ti", "8g", 0, 0.5, 0.1202], ["Mo", "2b", 0, 0, 0.5], ["Al", "4e", 0, 0, 0.2515]], "relaxed_in": "r²SCAN", "starting_structure": "a calculated one from the Alexandria database"}, "values": {"mean_charges_e": {"Ti": 0.79, "Mo": -2.1, "Al": -0.93}, "charges_of_unlike_sites_e": {"Ti1": 0.55, "Ti2": 0.85}, "mean_basin_volumes_Å3": {"Ti": 12.8, "Mo": 26.1, "Al": 20.6}}, "ground_state": {"method": "r²SCAN", "program": "our DFT code", "energy_above_hull_meV_per_atom": 44, "magnetic_order": "antiferromagnetic"}, "run_times": {"this_property": ["Our DFT code, r²SCAN single point with Bader charges (16 atoms, 320 k-points, spin-polarised): 71 s on 16 vCPUs (Intel Xeon)."]}}